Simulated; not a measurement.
{"formula": "V2(HPO4)3(PO4)", "space_group": "P1", "property": "Bader charges", "method": {"name": "r²SCAN+U (U = 1 eV on V), with Bader's analysis of the density", "program": "our DFT code", "known_error": "In our tests on over 100 crystals, our DFT code's and VASP's mean charges of an element differed by 0.01 e in the median, and by about 0.3 e at most, in perchlorates, where our DFT code's match a calculation with all the electrons."}, "notes": ["Sites are numbered by element in the order of the structure's list, and are given only where an element's atoms differ by 0.05 e or more.", "A Bader charge is not an oxidation state: in a salt it's usually smaller, and in an alloy it also counts how the atoms share the space.", "Our own script averages the atoms' charges, and gives any maximum of the density on a bond between two like atoms of a non-metal or metalloid to those atoms.", "The remaining notes are on the crystal's structure and ground state.", "r²SCAN+U can choose the wrong magnetic order, or give one to a crystal that really has none.", "A U can give moments to a compound with one d electron that really has none, as it does the metal SrVO₃, and VO₂, whose ions really pair."], "caution": "The crystal's structure or ground state is in some doubt; see the notes after the results.", "structure": {"cell": {"a": 4.857, "b": 7.073, "c": 7.942, "alpha": 89.91, "beta": 90.37, "gamma": 104.14}, "sites": [["V", "1a", 0, 0, 0], ["V", "1a", 0.4976, 0.5041, 0.4959], ["H", "1a", 0.3366, 0.0726, 0.5961], ["H", "1a", 0.6533, 0.9361, 0.3956], ["H", "1a", 0.9566, 0.489, 0.9826], ["P", "1a", 0.1137, 0.7654, 0.655], ["P", "1a", 0.3813, 0.7297, 0.147], ["P", "1a", 0.6137, 0.2667, 0.8436], ["P", "1a", 0.8818, 0.2425, 0.3375], ["O", "1a", 0.0537, 0.8306, 0.8322], ["O", "1a", 0.1567, 0.3489, 0.4272], ["O", "1a", 0.1894, 0.8796, 0.1518], ["O", "1a", 0.2307, 0.5455, 0.0649], ["O", "1a", 0.2303, 0.9477, 0.5464], ["O", "1a", 0.3118, 0.6304, 0.665], ["O", "1a", 0.3453, 0.1694, 0.9437], ["O", "1a", 0.473, 0.7096, 0.3311], ["O", "1a", 0.5205, 0.2968, 0.6627], ["O", "1a", 0.6565, 0.8371, 0.0527], ["O", "1a", 0.6849, 0.3784, 0.3267], ["O", "1a", 0.7615, 0.0602, 0.4456], ["O", "1a", 0.7602, 0.4615, 0.9227], ["O", "1a", 0.8128, 0.1272, 0.8393], ["O", "1a", 0.8385, 0.6574, 0.5666], ["O", "1a", 0.9438, 0.1766, 0.1609]], "relaxed_in": "r²SCAN+U (U = 1 eV on V)", "starting_structure": "a calculated one from the Alexandria database"}, "values": {"mean_charges_e": {"V": 2.43, "H": 0.68, "P": 3.9, "O": -1.41}, "charges_of_unlike_sites_e": {"V1": 2.51, "V2": 2.35, "O1": -1.37, "O2": -1.38, "O3": -1.31, "O4": -1.47, "O5": -1.45, "O6": -1.44, "O7": -1.36, "O8": -1.45, "O9": -1.46, "O10": -1.32, "O11": -1.44, "O12": -1.45, "O13": -1.47, "O14": -1.39, "O15": -1.38, "O16": -1.37}, "mean_basin_volumes_Å3": {"V": 6.5, "H": 1.2, "P": 2.8, "O": 14.8}}, "ground_state": {"method": "r²SCAN+U", "program": "our DFT code", "energy_above_hull_meV_per_atom": 46, "magnetic_order": "ferromagnetic", "kind_of_order_is_decided_in_this_method": false}, "notes_on_the_results": {"notes": ["The remaining notes are on the crystal's structure and ground state.", "The magnetic order is undecided, since the lowest states are too close to rank with confidence.", "The gap depends on the order: in r²SCAN+U and on the same k-points, another state, with opposed spins and no net moment, has a gap that is 0.07 eV wider."]}, "run_times": {"this_property": ["Our DFT code, r²SCAN+U single point with Bader charges (25 atoms, 160 k-points, spin-polarised): 1.9 min on 16 vCPUs (Intel Xeon)."]}}